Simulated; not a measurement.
{"formula": "BaVAsO6", "space_group": "P312", "property": "spin–orbit splittings at the band edges", "method": {"name": "r²SCAN with spin–orbit coupling", "program": "dft", "known_error": "In our tests on 11 semiconductors with no atom heavier than tellurium, r²SCAN's split-off energies were typically 5% under the measured ones (in Carrier and Wei, arXiv:cond-mat/0403409), while its gaps are usually too narrow, and its spin splittings have had only one test against measurement (Sakano et al., arXiv:1205.3005)."}, "notes": ["The bands, and so the gap, were made self-consistent with spin–orbit coupling, with no atom moved.", "Coordinates of k are in the reciprocal axes of the conventional cell.", "The remaining notes are on the crystal's structure and ground state.", "The gap in r²SCAN is typically 20 to 30% too narrow, by our tests."], "caution": "The crystal's structure or ground state is in some doubt; see the notes after the results.", "values": {"r²SCAN_gap_without_the_coupling_eV": 1.77, "r²SCAN_gap_with_the_coupling_eV": 1.76, "valence_top_at": "near k = (0.04, 0, 0)", "conduction_bottom_at": "Γ", "valence_spin_splitting_meV": 15, "valence_spin_splitting_coefficient_α_eV_Å": 0.13, "conduction_spin_splitting_meV": 0, "conduction_spin_splitting_coefficient_α_eV_Å": "under 0.05"}, "structure": {"cell": {"a": 4.983, "c": 5.75}, "sites": [["Ba", "1a", 0, 0, 0], ["V", "1d", "1/3", "2/3", 0.5], ["As", "1f", "2/3", "1/3", 0.5], ["O", "6l", 0.3991, 0.0058, 0.6829]], "relaxed_in": "r²SCAN", "starting_structure": "a calculated one from the Alexandria database"}, "ground_state": {"method": "r²SCAN", "program": "dft", "energy_above_hull_meV_per_atom": 83, "magnetic_order": "none"}, "notes_on_the_results": {"notes": ["Without the coupling, neither edge is a threefold level that lies clear of the other bands, so no split-off energy is given.", "Spins at the valence edge: the band's two branches lie 15 meV apart. The edge lies 0.061 Å⁻¹ from Γ, where time reversal makes them meet, and 4.4 meV higher than the band there. Near Γ they part by 2αk, with a linear coefficient α of 0.13 eV Å across [0 0 1] and next to nothing along it. The spins point towards the point or away from it, in a radial pattern. Their component along any one axis makes up at most 50% of their squared length, with each direction of k weighted by its splitting squared. Rashba's pattern makes up 0% of the spins' squared length, with the same weights.", "Spins at the conduction edge: the band's two branches lie within 1 meV of each other. Near Γ they have no splitting that is linear in k, or one with a coefficient under 0.05 eV Å.", "The remaining notes are on the crystal's structure and ground state.", "The crystal lies 83 meV per atom above another structure of this formula, one from the Materials Project in space group P2_1/c."]}, "run_times": {"this_property": ["r²SCAN+SOC single point with band energies (9 atoms, 81 k-points, with a search for the band edges over many further k-points): 9 s on 16 vCPUs (AMD EPYC)."]}}